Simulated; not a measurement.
{"formula": "CaIr4Si3", "space_group": "P4/mmm", "property": "Mössbauer parameters", "of": {"nucleus": "193Ir"}, "method": {"name": "r²SCAN", "program": "dft", "known_error": "These runs use's own PAW data, which differ from the ground state's."}, "notes": ["Spin–orbit coupling is left out, which can move the gradients at and beside Ir. In our tests it moved some heavy elements' by next to nothing, and Bi's in Bi₂Se₃ by over half."], "values": {"sites": {"Ir": {"isomer_shift_mm_per_s": -0.17, "quadrupole_splitting_mm_per_s": 1.13, "Vzz_1e21_V_per_m2": 7.32, "asymmetry": 0.0, "Vzz_axis": "along c"}}}, "structure": {"cell": {"a": 4.038, "c": 7.793}, "sites": [["Ca", "1a", 0, 0, 0], ["Ir", "4i", 0, 0.5, 0.316], ["Si", "1b", 0, 0, 0.5], ["Si", "2h", 0.5, 0.5, 0.1621]], "relaxed_in": "r²SCAN", "starting_structure": "a calculated one from the Alexandria database"}, "ground_state": {"method": "r²SCAN", "program": "dft", "energy_above_hull_meV_per_atom": 37, "magnetic_order": "none"}, "notes_on_the_results": {"notes": ["The parameters are for atoms at rest. Velocities are for the γ ray of 73 keV. The splitting has the sign of eQVzz, for the ground level's tabulated quadrupole moment Q of +751 mb (Stone, IAEA, INDC(NDS)-0833, 2021).", "At Ir, a coarser mesh of k-points changes the quadrupole splitting by 0.07 mm/s.", "By Löwdin's projections in the DFT code, Ir's d orbitals hold 8.14 electrons, and dxy + dx²−y² − (dxz + dyz)/2 − dz² is −0.12, with z along the axis of Vzz. These counts move charge from anions to cations, so they compare only between sites with like neighbours, and to about 0.03 electron. A positive imbalance makes Vzz more positive, but uneven p orbitals, which aren't counted, often outweigh it.", "The isomer shift is against Ir metal, from the density at the nucleus by a straight line that is fitted to the measured shifts of 7 sites. So few sites make the known error itself unsure, and five of them are complex ions, which we calculated in salts of our own choice."]}, "run_times": {"this_property": ["r²SCAN single point with electric field gradients (8 atoms, 3,150 k-points): 49 s on 4 vCPUs (Intel Xeon).", "r²SCAN single point with electric field gradients on a coarser k-mesh as a check (8 atoms, 1,440 k-points): 22 s on 4 vCPUs (Intel Xeon).", "r²SCAN single point (8 atoms, 720 k-points): 16 s on 4 vCPUs (AMD EPYC).", "Together these used 5.8 vCPU-minutes."]}}